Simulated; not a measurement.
{"formula": "Ag4MgMo2Te8O24", "space_group": "P1", "property": "electric field gradients and quadrupole couplings", "method": {"name": "r²SCAN+U (U = 2.7 eV on Mo)", "program": "dft", "known_error": "In our tests on 74 crystals, none a known magnet or with a U, 83 quadrupole couplings lay typically 10% from the measured ones, but small ones can be far off, and in four salts with nearly degenerate d orbitals Fe's Mössbauer splittings were mostly 1.6 to 3 times too large."}, "notes": ["The gradients are for atoms at rest. Vzz is the tensor's principal value of largest size. A coupling is the size of eQVzz/h, for the isotope's tabulated quadrupole moment Q (Stone, IAEA, INDC(NDS)-0833, 2021). A site's number counts its element's sites in the structure's order.", "Spin–orbit coupling is left out, which can move the gradients at and beside Te. In our tests it moved some heavy elements' by next to nothing, and Bi's in Bi₂Se₃ by over half.", "The gradients are those of the magnetic state, whose order, uneven filling of the orbitals or slight distortion can give a site a gradient or an asymmetry that the structure's symmetry forbids. Where it makes a site's atoms differ, the largest is given. An NQR line leaves out the hyperfine field of that order, which would split it.", "The remaining notes are on the crystal's structure and ground state.", "The gap in r²SCAN+U may be too narrow, but a U on Mo or W can also open a gap in a crystal that is really a metal.", "r²SCAN+U can choose the wrong magnetic order, or give one to a crystal that really has none.", "A U can give moments to a compound with one d electron that really has none, as it does the metal SrVO₃, and VO₂, whose ions really pair."], "caution": "Some of these results are doubtful; see the notes after them.", "structure": {"cell": {"a": 5.593, "b": 9.311, "c": 11.802, "alpha": 102.3, "beta": 91.32, "gamma": 107.86}, "sites": [["Ag", "1a", 0, 0, 0], ["Ag", "1a", -0.035, 0.8591, 0.5484], ["Ag", "1a", 0.4496, 0.8612, 0.0236], ["Ag", "1a", 0.5051, 0.93, 0.2659], ["Mg", "1a", 0.5237, 0.0215, 0.5525], ["Mo", "1a", 0.3335, 0.4331, 0.0196], ["Mo", "1a", 0.6649, 0.4451, 0.5454], ["Te", "1a", 0.0693, 0.2704, 0.6857], ["Te", "1a", 0.1833, 0.1419, 0.375], ["Te", "1a", 0.3279, 0.6238, 0.3762], ["Te", "1a", 0.4877, 0.1258, 0.8365], ["Te", "1a", 0.4985, 0.7548, 0.7224], ["Te", "1a", 0.7065, 0.2663, 0.1892], ["Te", "1a", 0.8446, 0.721, 0.1839], ["Te", "1a", 0.9117, 0.6001, 0.8726], ["O", "1a", 0.0077, 0.7324, 0.0289], ["O", "1a", 0.1043, 0.4001, 0.1154], ["O", "1a", 0.1375, 0.4812, 0.9012], ["O", "1a", 0.2117, 0.95, 0.3892], ["O", "1a", 0.2518, 0.2126, 0.9231], ["O", "1a", 0.3031, 0.9263, 0.8502], ["O", "1a", 0.3352, 0.1092, 0.6841], ["O", "1a", 0.3385, 0.4143, 0.6412], ["O", "1a", 0.3733, 0.1508, 0.2328], ["O", "1a", 0.3628, 0.7743, 0.5134], ["O", "1a", 0.4097, 0.4635, 0.4229], ["O", "1a", 0.4903, 0.2173, 0.4783], ["O", "1a", 0.5181, 0.6589, 0.0984], ["O", "1a", 0.5988, 0.4158, 0.1406], ["O", "1a", 0.63, 0.4583, 0.9118], ["O", "1a", 0.6702, 0.1245, 0.0497], ["O", "1a", 0.6612, 0.729, 0.3414], ["O", "1a", 0.6749, 0.7676, 0.8651], ["O", "1a", 0.6751, 0.9529, 0.6976], ["O", "1a", 0.7335, 0.664, 0.6364], ["O", "1a", 0.8395, 0.3941, 0.6731], ["O", "1a", 0.8726, 0.9313, 0.2], ["O", "1a", 0.9051, 0.4787, 0.4569], ["O", "1a", 0.9245, 0.1282, 0.5377]], "relaxed_in": "r²SCAN+U (U = 2.7 eV on Mo)", "starting_structure": "a calculated one from the Materials Project"}, "values": {"sites": {"Ag1": {"Vzz_1e21_V_per_m2": 5.99, "asymmetry": 0.43}, "Ag2": {"Vzz_1e21_V_per_m2": 7.09, "asymmetry": 0.92}, "Ag3": {"Vzz_1e21_V_per_m2": -6.0, "asymmetry": 0.92}, "Ag4": {"Vzz_1e21_V_per_m2": -15.4, "asymmetry": 0.96}, "Mg": {"Vzz_1e21_V_per_m2": 0.7, "asymmetry": 0.71, "Vzz_axis": "at 69° to its shortest bond (to O)", "isotope": "25Mg", "quadrupole_coupling_size_MHz": 3.39, "highest_NQR_line_MHz": 0.94}, "Mo1": {"Vzz_1e21_V_per_m2": -3.6, "asymmetry": 0.89, "isotope": "95Mo", "quadrupole_coupling_size_MHz": 1.92, "highest_NQR_line_MHz": 0.516}, "Mo2": {"Vzz_1e21_V_per_m2": 6.01, "asymmetry": 0.84, "isotope": "95Mo", "quadrupole_coupling_size_MHz": 3.2, "highest_NQR_line_MHz": 0.868}, "Te1": {"Vzz_1e21_V_per_m2": -46.6, "asymmetry": 0.43}, "Te2": {"Vzz_1e21_V_per_m2": -51.6, "asymmetry": 0.35}, "Te3": {"Vzz_1e21_V_per_m2": -46.8, "asymmetry": 0.31}, "Te4": {"Vzz_1e21_V_per_m2": -48.5, "asymmetry": 0.3}, "Te5": {"Vzz_1e21_V_per_m2": -47.5, "asymmetry": 0.44}, "Te6": {"Vzz_1e21_V_per_m2": -51.8, "asymmetry": 0.55}, "Te7": {"Vzz_1e21_V_per_m2": -47.9, "asymmetry": 0.48}, "Te8": {"Vzz_1e21_V_per_m2": -47.6, "asymmetry": 0.24}, "O1": {"Vzz_1e21_V_per_m2": 10.1, "asymmetry": 0.89, "isotope": "17O", "quadrupole_coupling_size_MHz": 6.24, "highest_NQR_line_MHz": 1.68}, "O2": {"Vzz_1e21_V_per_m2": -1.58, "asymmetry": 0.94, "isotope": "17O", "quadrupole_coupling_size_MHz": 0.978, "highest_NQR_line_MHz": 0.261}, "O3": {"Vzz_1e21_V_per_m2": 9.29, "asymmetry": 0.26, "isotope": "17O", "quadrupole_coupling_size_MHz": 5.75, "highest_NQR_line_MHz": 1.7}, "O4": {"Vzz_1e21_V_per_m2": 10.3, "asymmetry": 0.85, "isotope": "17O", "quadrupole_coupling_size_MHz": 6.37, "highest_NQR_line_MHz": 1.73}, "O5": {"Vzz_1e21_V_per_m2": 9.38, "asymmetry": 0.71, "isotope": "17O", "quadrupole_coupling_size_MHz": 5.81, "highest_NQR_line_MHz": 1.61}, "O6": {"Vzz_1e21_V_per_m2": 10.4, "asymmetry": 0.36, "isotope": "17O", "quadrupole_coupling_size_MHz": 6.46, "highest_NQR_line_MHz": 1.89}, "O7": {"Vzz_1e21_V_per_m2": 9.56, "asymmetry": 0.56, "isotope": "17O", "quadrupole_coupling_size_MHz": 5.92, "highest_NQR_line_MHz": 1.68}, "O8": {"Vzz_1e21_V_per_m2": 12.3, "asymmetry": 0.14, "isotope": "17O", "quadrupole_coupling_size_MHz": 7.62, "highest_NQR_line_MHz": 2.28}, "O9": {"Vzz_1e21_V_per_m2": 11.3, "asymmetry": 0.25, "isotope": "17O", "quadrupole_coupling_size_MHz": 6.99, "highest_NQR_line_MHz": 2.07}, "O10": {"Vzz_1e21_V_per_m2": 11.2, "asymmetry": 0.09, "isotope": "17O", "quadrupole_coupling_size_MHz": 6.91, "highest_NQR_line_MHz": 2.07}, "O11": {"Vzz_1e21_V_per_m2": 11.8, "asymmetry": 0.4, "isotope": "17O", "quadrupole_coupling_size_MHz": 7.31, "highest_NQR_line_MHz": 2.13}, "O12": {"Vzz_1e21_V_per_m2": 10.3, "asymmetry": 0.52, "isotope": "17O", "quadrupole_coupling_size_MHz": 6.35, "highest_NQR_line_MHz": 1.82}, "O13": {"Vzz_1e21_V_per_m2": 10.9, "asymmetry": 0.71, "isotope": "17O", "quadrupole_coupling_size_MHz": 6.72, "highest_NQR_line_MHz": 1.86}, "O14": {"Vzz_1e21_V_per_m2": 11.8, "asymmetry": 0.37, "isotope": "17O", "quadrupole_coupling_size_MHz": 7.3, "highest_NQR_line_MHz": 2.13}, "O15": {"Vzz_1e21_V_per_m2": 12.1, "asymmetry": 0.11, "isotope": "17O", "quadrupole_coupling_size_MHz": 7.48, "highest_NQR_line_MHz": 2.24}, "O16": {"Vzz_1e21_V_per_m2": 11.3, "asymmetry": 0.13, "isotope": "17O", "quadrupole_coupling_size_MHz": 6.99, "highest_NQR_line_MHz": 2.09}, "O17": {"Vzz_1e21_V_per_m2": 9.99, "asymmetry": 0.34, "isotope": "17O", "quadrupole_coupling_size_MHz": 6.18, "highest_NQR_line_MHz": 1.81}, "O18": {"Vzz_1e21_V_per_m2": 9.78, "asymmetry": 0.62, "isotope": "17O", "quadrupole_coupling_size_MHz": 6.05, "highest_NQR_line_MHz": 1.71}, "O19": {"Vzz_1e21_V_per_m2": 11.0, "asymmetry": 0.34, "isotope": "17O", "quadrupole_coupling_size_MHz": 6.82, "highest_NQR_line_MHz": 2.0}, "O20": {"Vzz_1e21_V_per_m2": 8.64, "asymmetry": 0.86, "isotope": "17O", "quadrupole_coupling_size_MHz": 5.35, "highest_NQR_line_MHz": 1.45}, "O21": {"Vzz_1e21_V_per_m2": 8.72, "asymmetry": 0.5, "isotope": "17O", "quadrupole_coupling_size_MHz": 5.4, "highest_NQR_line_MHz": 1.55}, "O22": {"Vzz_1e21_V_per_m2": 10.0, "asymmetry": 0.39, "isotope": "17O", "quadrupole_coupling_size_MHz": 6.21, "highest_NQR_line_MHz": 1.81}, "O23": {"Vzz_1e21_V_per_m2": -2.21, "asymmetry": 0.22, "isotope": "17O", "quadrupole_coupling_size_MHz": 1.37, "highest_NQR_line_MHz": 0.406}, "O24": {"Vzz_1e21_V_per_m2": 9.61, "asymmetry": 0.79, "isotope": "17O", "quadrupole_coupling_size_MHz": 5.95, "highest_NQR_line_MHz": 1.63}}}, "ground_state": {"method": "r²SCAN+U", "program": "dft", "energy_above_hull_meV_per_atom": 60, "magnetic_order": "ferrimagnetic", "kind_of_order_is_decided_in_this_method": false}, "notes_on_the_results": {"notes": ["Where the asymmetry is near 1, Vzz's sign and axis say little.", "The remaining notes are on the crystal's structure and ground state.", "The crystal's relaxation moved far from the starting structure.", "Started from a learned potential's guess instead, DFT relaxes the crystal into another form, with space group P1 and 14.73 Å³ per atom, which is 9 meV per atom lower, and which the energy above the hull doesn't count.", "Its opposed Mo moments are equal, as in an antiferromagnet, and it counts as ferrimagnetic only because no symmetry relates their sites.", "The electrons with a U may settle in several states, and this is the lowest that a search found in this cell."]}, "run_times": {"this_property": ["r²SCAN+U single point with electric field gradients (39 atoms, 80 k-points, spin-polarised): 3.5 min on 16 vCPUs (AMD EPYC)."]}}